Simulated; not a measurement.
{"series": "A free film of Hf0.5Zr0.5O2 with faces that come from the fluorite cube's {111}, 5 layers of cations thick, at -1.5% biaxial strain, bare", "what_changes": "the phase and its face", "about": "These values are gathered from the members' own records, and the series may have further members that aren't given here. A pair of members is compared in the methods that have both. The methods disagree on it if two put it in opposite orders, each by more than any stated margin, and it's otherwise too close to tell if one is within that margin. Signs are counted likewise. A percentage is null where the mean size is within the margin. Agreement between methods doesn't show that they're right.", "quantities": [{"quantity": "the mean surface energy of its two faces, in J/m²", "methods_and_checks": ["Single points, in VASP unless another code is named, on r²SCAN+rVV10 structures that the learned potential PET-MAD searched, at 0 K with static nuclei. One-shot HSE06 is HSE06's energy and levels on r²SCAN+rVV10's orbitals, without self-consistency. r²SCAN+rVV10's bare surface energies, as means over Wulff shapes, against 17 measured on oxides, nearly all by calorimetry on powders: 28% off on average (our mark is 25%), and 7 are too large in size; the changes between them are 79% off (mark 50%), and 37 of 49 go the right way. This missed our marks. The measurements disagree too: monoclinic ZrO2 has 3.45 J/m² by its heat of solution (Radha et al., 2009), and 1.93 by that of adsorbing water (Drazin and Castro, 2015). r²SCAN+rVV10's shifts of the outer atoms, against 18 from diffraction on TiO2, Al2O3, MgO and ZnO: 64% off on average (our mark is 40%), and 12 are too large in size; 16 of 18 have the right sign. This missed our marks. A search with twice the effort, from another seed, found a lower form, by over 0.02 J/m², in 0 of 40 bare films that keep their phase. The largest gain was 0.00 J/m², or 0% of their mean surface energy. The records give the forms so found, but a film with no such start may have missed as much."], "members": [{"member": "antipolar orthorhombic (Pbca), (211)", "r²SCAN+rVV10": 1.484, "r²SCAN": 1.224, "PBEsol": 1.165, "LDA": 1.421, "one-shot HSE06": 1.104}, {"member": "monoclinic (P2₁/c), (-111)", "r²SCAN+rVV10": 1.381, "r²SCAN": 1.14, "PBEsol": 1.072, "LDA": 1.293, "one-shot HSE06": 1.02}, {"member": "monoclinic (P2₁/c), (111)", "r²SCAN+rVV10": 1.595, "r²SCAN": 1.351, "PBEsol": 1.284, "LDA": 1.531, "one-shot HSE06": 1.227}, {"member": "non-polar orthorhombic (Pbcn), (111)", "note": "A film that we count as having left this phase is 0.33 J/m² lower in r²SCAN+rVV10. Any faces with which it leaves its phase are passed over, so its faces needn't be those that it has at other thicknesses.", "r²SCAN+rVV10": 1.639, "r²SCAN": 1.464, "PBEsol": 1.298, "LDA": 1.455, "one-shot HSE06": 1.44}, {"member": "polar orthorhombic (Pca2₁), (111)", "note": "A film that we count as having left this phase is 0.03 J/m² lower in r²SCAN+rVV10. Its faces have over 11 μC/cm² of uncancelled charge."}, {"member": "tetragonal (P4₂/nmc), (101)", "r²SCAN+rVV10": 1.4, "r²SCAN": 1.179, "PBEsol": 1.108, "LDA": 1.303, "one-shot HSE06": 1.076}], "agreement": {"margin": 0.02, "all methods": {"on_each_member's_sign": {"agree": 5, "disagree": 0}, "on_each_pair's_order": {"agree": 8, "disagree": 1, "too_close_to_tell": 1}}, "r²SCAN against r²SCAN+rVV10": {"on_each_member's_sign": {"agree": 5, "disagree": 0}, "on_each_pair's_order": {"agree": 9, "disagree": 0, "too_close_to_tell": 1}, "mean_difference": -0.228, "mean_absolute_difference_as_percent_of_the_mean_size": 15.2, "mean_absolute_difference_in_changes_between_members_as_percent_of_their_mean_size": 27.1}, "PBEsol against r²SCAN+rVV10": {"on_each_member's_sign": {"agree": 5, "disagree": 0}, "on_each_pair's_order": {"agree": 8, "disagree": 0, "too_close_to_tell": 2}, "mean_difference": -0.314, "mean_absolute_difference_as_percent_of_the_mean_size": 21.0, "mean_absolute_difference_in_changes_between_members_as_percent_of_their_mean_size": 15.2}, "LDA against r²SCAN+rVV10": {"on_each_member's_sign": {"agree": 5, "disagree": 0}, "on_each_pair's_order": {"agree": 8, "disagree": 1, "too_close_to_tell": 1}, "mean_difference": -0.0992, "mean_absolute_difference_as_percent_of_the_mean_size": 6.6, "mean_absolute_difference_in_changes_between_members_as_percent_of_their_mean_size": 38.7}, "one-shot HSE06 against r²SCAN+rVV10": {"on_each_member's_sign": {"agree": 5, "disagree": 0}, "on_each_pair's_order": {"agree": 9, "disagree": 0, "too_close_to_tell": 1}, "mean_difference": -0.326, "mean_absolute_difference_as_percent_of_the_mean_size": 21.8, "mean_absolute_difference_in_changes_between_members_as_percent_of_their_mean_size": 57.1}}}, {"quantity": "the film's energy over the compound's usual crystal, in meV per cation", "methods_and_checks": ["Single points, in VASP unless another code is named, on r²SCAN+rVV10 structures that the learned potential PET-MAD searched, at 0 K with static nuclei. One-shot HSE06 is HSE06's energy and levels on r²SCAN+rVV10's orbitals, without self-consistency. r²SCAN+rVV10's bare surface energies, as means over Wulff shapes, against 17 measured on oxides, nearly all by calorimetry on powders: 28% off on average (our mark is 25%), and 7 are too large in size; the changes between them are 79% off (mark 50%), and 37 of 49 go the right way. This missed our marks. The measurements disagree too: monoclinic ZrO2 has 3.45 J/m² by its heat of solution (Radha et al., 2009), and 1.93 by that of adsorbing water (Drazin and Castro, 2015). r²SCAN+rVV10's shifts of the outer atoms, against 18 from diffraction on TiO2, Al2O3, MgO and ZnO: 64% off on average (our mark is 40%), and 12 are too large in size; 16 of 18 have the right sign. This missed our marks. A search with twice the effort, from another seed, found a lower form, by over 0.02 J/m², in 0 of 40 bare films that keep their phase. The largest gain was 0.00 J/m², or 0% of their mean surface energy. The records give the forms so found, but a film with no such start may have missed as much."], "members": [{"member": "antipolar orthorhombic (Pbca), (211)", "r²SCAN+rVV10": 447.9, "r²SCAN": 402.1, "PBEsol": 376.0, "LDA": 413.2, "one-shot HSE06": 376.9}, {"member": "monoclinic (P2₁/c), (-111)", "r²SCAN+rVV10": 389.7, "r²SCAN": 333.1, "PBEsol": 303.2, "LDA": 341.3, "one-shot HSE06": 295.8}, {"member": "monoclinic (P2₁/c), (111)", "r²SCAN+rVV10": 489.7, "r²SCAN": 424.3, "PBEsol": 397.1, "LDA": 454.4, "one-shot HSE06": 384.8}, {"member": "non-polar orthorhombic (Pbcn), (111)", "note": "A film that we count as having left this phase is 0.33 J/m² lower in r²SCAN+rVV10. Any faces with which it leaves its phase are passed over, so its faces needn't be those that it has at other thicknesses.", "r²SCAN+rVV10": 626.1, "r²SCAN": 557.2, "PBEsol": 538.9, "LDA": 617.6, "one-shot HSE06": 524.1}, {"member": "polar orthorhombic (Pca2₁), (111)", "note": "A film that we count as having left this phase is 0.03 J/m² lower in r²SCAN+rVV10. Its faces have over 11 μC/cm² of uncancelled charge.", "r²SCAN+rVV10": 501.1, "r²SCAN": 451.8, "PBEsol": 427.3, "LDA": 467.2, "one-shot HSE06": 423.2}, {"member": "tetragonal (P4₂/nmc), (101)", "r²SCAN+rVV10": 485.7, "r²SCAN": 445.2, "PBEsol": 415.4, "LDA": 442.2, "one-shot HSE06": 425.5}], "agreement": {"margin": 3.0, "all methods": {"on_each_member's_sign": {"agree": 6, "disagree": 0}, "on_each_pair's_order": {"agree": 13, "disagree": 1, "too_close_to_tell": 1}}, "r²SCAN against r²SCAN+rVV10": {"on_each_member's_sign": {"agree": 6, "disagree": 0}, "on_each_pair's_order": {"agree": 14, "disagree": 1}, "mean_difference": -54.4, "mean_absolute_difference_as_percent_of_the_mean_size": 11.1, "mean_absolute_difference_in_changes_between_members_as_percent_of_their_mean_size": 15.5}, "PBEsol against r²SCAN+rVV10": {"on_each_member's_sign": {"agree": 6, "disagree": 0}, "on_each_pair's_order": {"agree": 14, "disagree": 1}, "mean_difference": -80.4, "mean_absolute_difference_as_percent_of_the_mean_size": 16.4, "mean_absolute_difference_in_changes_between_members_as_percent_of_their_mean_size": 12.6}, "LDA against r²SCAN+rVV10": {"on_each_member's_sign": {"agree": 6, "disagree": 0}, "on_each_pair's_order": {"agree": 15, "disagree": 0}, "mean_difference": -34.1, "mean_absolute_difference_as_percent_of_the_mean_size": 6.9, "mean_absolute_difference_in_changes_between_members_as_percent_of_their_mean_size": 17.0}, "one-shot HSE06 against r²SCAN+rVV10": {"on_each_member's_sign": {"agree": 6, "disagree": 0}, "on_each_pair's_order": {"agree": 13, "disagree": 1, "too_close_to_tell": 1}, "mean_difference": -85.0, "mean_absolute_difference_as_percent_of_the_mean_size": 17.3, "mean_absolute_difference_in_changes_between_members_as_percent_of_their_mean_size": 24.7}}}, {"quantity": "the film's gap, in eV", "methods_and_checks": ["Single points, in VASP unless another code is named, on r²SCAN+rVV10 structures that the learned potential PET-MAD searched, at 0 K with static nuclei. One-shot HSE06 is HSE06's energy and levels on r²SCAN+rVV10's orbitals, without self-consistency. The crystals' ionisation energies in HSE06, one-shot or self-consistent, against 9 from photoemission on oxides and GaN: 7% off on average (our mark is 10%), and 3 are too large in size; the changes between them are 71% off (mark 50%), and 24 of 27 go the right way. This missed our marks. A search with twice the effort, from another seed, found a lower form, by over 0.02 J/m², in 0 of 40 bare films that keep their phase. The largest gain was 0.00 J/m², or 0% of their mean surface energy. The records give the forms so found, but a film with no such start may have missed as much. One-shot gaps are wider than self-consistent ones by 10% in TiO2, 32% in CeO2, and within 5% of them in our other compounds that had both."], "members": [{"member": "antipolar orthorhombic (Pbca), (211)", "r²SCAN+rVV10": 4.09, "one-shot HSE06": 5.29}, {"member": "monoclinic (P2₁/c), (-111)", "r²SCAN+rVV10": 4.0, "one-shot HSE06": 5.2}, {"member": "monoclinic (P2₁/c), (111)", "r²SCAN+rVV10": 4.32, "one-shot HSE06": 5.52}, {"member": "non-polar orthorhombic (Pbcn), (111)", "note": "A film that we count as having left this phase is 0.33 J/m² lower in r²SCAN+rVV10. Any faces with which it leaves its phase are passed over, so its faces needn't be those that it has at other thicknesses.", "r²SCAN+rVV10": 4.13, "one-shot HSE06": 5.31}, {"member": "polar orthorhombic (Pca2₁), (111)", "note": "A film that we count as having left this phase is 0.03 J/m² lower in r²SCAN+rVV10. Its faces have over 11 μC/cm² of uncancelled charge.", "r²SCAN+rVV10": 2.76, "one-shot HSE06": 3.97}, {"member": "tetragonal (P4₂/nmc), (101)", "r²SCAN+rVV10": 4.43, "one-shot HSE06": 5.68}], "agreement": {"margin": 0.05, "one-shot HSE06 against r²SCAN+rVV10": {"on_each_member's_sign": {"agree": 6, "disagree": 0}, "on_each_pair's_order": {"agree": 14, "disagree": 0, "too_close_to_tell": 1}, "mean_difference": 1.21, "mean_absolute_difference_as_percent_of_the_mean_size": 30.5, "mean_absolute_difference_in_changes_between_members_as_percent_of_their_mean_size": 4.1}}}, {"quantity": "the crystal's ionisation energy through the film's faces, as their mean, in eV", "methods_and_checks": ["Single points, in VASP unless another code is named, on r²SCAN+rVV10 structures that the learned potential PET-MAD searched, at 0 K with static nuclei. One-shot HSE06 is HSE06's energy and levels on r²SCAN+rVV10's orbitals, without self-consistency. The crystals' ionisation energies in HSE06, one-shot or self-consistent, against 9 from photoemission on oxides and GaN: 7% off on average (our mark is 10%), and 3 are too large in size; the changes between them are 71% off (mark 50%), and 24 of 27 go the right way. This missed our marks. A search with twice the effort, from another seed, found a lower form, by over 0.02 J/m², in 0 of 40 bare films that keep their phase. The largest gain was 0.00 J/m², or 0% of their mean surface energy. The records give the forms so found, but a film with no such start may have missed as much. One-shot gaps are wider than self-consistent ones by 10% in TiO2, 32% in CeO2, and within 5% of them in our other compounds that had both."], "members": [{"member": "antipolar orthorhombic (Pbca), (211)", "r²SCAN+rVV10": 7.62, "one-shot HSE06": 8.38}, {"member": "monoclinic (P2₁/c), (-111)", "r²SCAN+rVV10": 7.37, "one-shot HSE06": 8.11}, {"member": "monoclinic (P2₁/c), (111)", "r²SCAN+rVV10": 7.45, "one-shot HSE06": 8.18}, {"member": "non-polar orthorhombic (Pbcn), (111)", "note": "A film that we count as having left this phase is 0.33 J/m² lower in r²SCAN+rVV10. Any faces with which it leaves its phase are passed over, so its faces needn't be those that it has at other thicknesses.", "r²SCAN+rVV10": 7.58, "one-shot HSE06": 8.34}, {"member": "polar orthorhombic (Pca2₁), (111)", "note": "A film that we count as having left this phase is 0.03 J/m² lower in r²SCAN+rVV10. Its faces have over 11 μC/cm² of uncancelled charge."}, {"member": "tetragonal (P4₂/nmc), (101)", "r²SCAN+rVV10": 7.72, "one-shot HSE06": 8.42}], "agreement": {"margin": 0.05, "one-shot HSE06 against r²SCAN+rVV10": {"on_each_member's_sign": {"agree": 5, "disagree": 0}, "on_each_pair's_order": {"agree": 8, "disagree": 0, "too_close_to_tell": 2}, "mean_difference": 0.738, "mean_absolute_difference_as_percent_of_the_mean_size": 9.8, "mean_absolute_difference_in_changes_between_members_as_percent_of_their_mean_size": 17.2}}}, {"quantity": "the mean surface stress, in N/m", "methods_and_checks": ["Single points, in VASP unless another code is named, on r²SCAN+rVV10 structures that the learned potential PET-MAD searched, at 0 K with static nuclei. One-shot HSE06 is HSE06's energy and levels on r²SCAN+rVV10's orbitals, without self-consistency. It hasn't been checked against measurements. A search with twice the effort, from another seed, found a lower form, by over 0.02 J/m², in 0 of 40 bare films that keep their phase. The largest gain was 0.00 J/m², or 0% of their mean surface energy. The records give the forms so found, but a film with no such start may have missed as much."], "members": [{"member": "antipolar orthorhombic (Pbca), (211)", "r²SCAN+rVV10": 4.21}, {"member": "monoclinic (P2₁/c), (-111)", "r²SCAN+rVV10": 3.06}, {"member": "monoclinic (P2₁/c), (111)", "r²SCAN+rVV10": 3.2}, {"member": "non-polar orthorhombic (Pbcn), (111)", "note": "A film that we count as having left this phase is 0.33 J/m² lower in r²SCAN+rVV10. Any faces with which it leaves its phase are passed over, so its faces needn't be those that it has at other thicknesses.", "r²SCAN+rVV10": 6.22}, {"member": "polar orthorhombic (Pca2₁), (111)", "note": "A film that we count as having left this phase is 0.03 J/m² lower in r²SCAN+rVV10. Its faces have over 11 μC/cm² of uncancelled charge."}, {"member": "tetragonal (P4₂/nmc), (101)", "r²SCAN+rVV10": 4.5}]}, {"quantity": "the vacuum's level beside the polarisation's negative face, over that beside its positive one, in eV", "methods_and_checks": ["Single points, in VASP unless another code is named, on r²SCAN+rVV10 structures that the learned potential PET-MAD searched, at 0 K with static nuclei. One-shot HSE06 is HSE06's energy and levels on r²SCAN+rVV10's orbitals, without self-consistency. It hasn't been checked against measurements. A search with twice the effort, from another seed, found a lower form, by over 0.02 J/m², in 0 of 40 bare films that keep their phase. The largest gain was 0.00 J/m², or 0% of their mean surface energy. The records give the forms so found, but a film with no such start may have missed as much."], "members": [{"member": "non-polar orthorhombic (Pbcn), (111)", "note": "A film that we count as having left this phase is 0.33 J/m² lower in r²SCAN+rVV10. Any faces with which it leaves its phase are passed over, so its faces needn't be those that it has at other thicknesses.", "r²SCAN+rVV10": -0.11, "r²SCAN": -0.11, "PBEsol": -0.09, "LDA": -0.09}, {"member": "polar orthorhombic (Pca2₁), (111)", "note": "A film that we count as having left this phase is 0.03 J/m² lower in r²SCAN+rVV10. Its faces have over 11 μC/cm² of uncancelled charge.", "r²SCAN+rVV10": 2.16, "r²SCAN": 2.16, "PBEsol": 1.96, "LDA": 1.98}, {"member": "tetragonal (P4₂/nmc), (101)", "r²SCAN+rVV10": 0.06, "r²SCAN": 0.07, "PBEsol": 0.06, "LDA": 0.05}], "agreement": {"margin": 0.05, "all methods": {"on_each_member's_sign": {"agree": 2, "disagree": 0, "too_close_to_tell": 1}, "on_each_pair's_order": {"agree": 3, "disagree": 0}}, "r²SCAN against r²SCAN+rVV10": {"on_each_member's_sign": {"agree": 3, "disagree": 0}, "on_each_pair's_order": {"agree": 3, "disagree": 0}, "mean_difference": 0.00333, "mean_absolute_difference_as_percent_of_the_mean_size": 0.4, "mean_absolute_difference_in_changes_between_members_as_percent_of_their_mean_size": 0.4}, "PBEsol against r²SCAN+rVV10": {"on_each_member's_sign": {"agree": 3, "disagree": 0}, "on_each_pair's_order": {"agree": 3, "disagree": 0}, "mean_difference": -0.06, "mean_absolute_difference_as_percent_of_the_mean_size": 9.4, "mean_absolute_difference_in_changes_between_members_as_percent_of_their_mean_size": 9.7}, "LDA against r²SCAN+rVV10": {"on_each_member's_sign": {"agree": 2, "disagree": 0, "too_close_to_tell": 1}, "on_each_pair's_order": {"agree": 3, "disagree": 0}, "mean_difference": -0.0567, "mean_absolute_difference_as_percent_of_the_mean_size": 9.0, "mean_absolute_difference_in_changes_between_members_as_percent_of_their_mean_size": 8.8}}}]}